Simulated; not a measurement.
{"formula": "Cu2TiSe3", "space_group": "C2/m", "property": "point defect", "of": {"defect": "interstitial H"}, "method": {"name": "DD-RSH-CAM supercell at one k-point, with the atoms held where r²SCAN left them after a search in PBEsol, and corrected for its size", "program": "Our DFT code for the hybrid's energies, with VASP 6.6.1 for the search and the defect's orbitals, our DFT code for the band gap and the permittivities, our DFT code for the step to the valence-band top, and pydefect 0.10.1 for the correction", "known_error": "This sort of defect wasn't checked systematically, but donors' levels deeper than 0.1 eV were 0.4 eV from measured ones on average, and anion vacancies' 0.2 eV. Any check of this hybrid's levels against measurement, here or in the notes, used r²SCAN's step from the supercell's highest filled level to the valence-band top. None was repeated with the hybrid's own step, which is used here. That step is calculated in our DFT code. Those checks against measurement, and any on this hybrid's levels in the notes, took its energies from VASP, and weren't repeated with our DFT code's, which are used here."}, "notes": ["Only its likeliest places were calculated, so a lower one may have been missed. Only the nearest neighbours are listed, so longer bonds may be left out.", "The remaining notes are on the crystal's structure and ground state.", "r²SCAN puts Cu's and Ag's filled d levels too high, so such a compound's gap is typically 0.6 to 1.1 eV too narrow, and can close."], "caution": "Some of these results are doubtful; see the notes after them.", "structure": {"cell": {"a": 18.724, "b": 3.758, "c": 6.691, "beta": 95.09}, "sites": [["Cu", "4i", 0.0418, 0, 0.1635], ["Cu", "4i", 0.2898, 0, 0.5626], ["Ti", "4i", 0.3532, 0, 0.9427], ["Se", "4i", 0.0901, 0, 0.8431], ["Se", "4i", 0.2448, 0, 0.2107], ["Se", "4i", 0.4172, 0, 0.6409]], "relaxed_in": "r²SCAN", "starting_structure": "a calculated one, made by putting other elements into a structure from the Materials Project or the Crystallography Open Database and relaxing it with the learned potential PET-OMat"}, "values": {"host_band_gap_eV": 0.94, "stable_charges": [1, 0], "transition_levels": [{"charges": "+1/0", "above_valence_band_eV": 0.46, "below_conduction_band_eV": 0.48}]}, "ground_state": {"method": "r²SCAN", "program": "our DFT code", "energy_above_hull_meV_per_atom": 0, "magnetic_order": "none"}, "notes_on_the_results": {"notes": ["Those differ slightly, which adds to the error of any difference between the runs, and can by itself fail a check.", "Charges from +1 to −1 were calculated, in a supercell of 48 atoms whose images lie 10.1 Å apart. There, at one mean-value k-point, away from Γ, VASP relaxed twelve defect structures with PBEsol, and then, with r²SCAN, the best at each charge that the defect held. A relaxation stops, often at its first step in the second functional, once it is predicted to gain under 4 meV more in the first or 8 meV in the second, and that gain is counted. One that runs out of steps may have up to 50 meV left. The size correction (after Kumagai and Oba) uses a static permittivity of 12 to 31 by axis, from our DFT code's perturbation theory with r²SCAN. That functional gives this crystal a direct gap of only 0.47 eV, so the permittivity is a rough one, from a coarse k-mesh that avoids the points of high symmetry.", "VASP then ran DD-RSH-CAM on three of the defect's structures and on the perfect cell, with the atoms held. Those are the states that were stable in r²SCAN or might become so, and the hybrid hasn't tested any other charge. The valence-band top is the perfect cell's highest level, moved by DD-RSH-CAM's own step from its k-point to the true top, and the gap of 0.9 eV is DD-RSH-CAM's by our DFT code. The step from the perfect cell's highest filled level to the valence-band top is 0.23 eV, by two DD-RSH-CAM runs in our DFT code on r²SCAN's structures: the perfect supercell at its one k-point, and the crystal's own cell on a k-mesh. Having only one k-point shifts that level, usually downwards through the exact exchange, and counting the step from it cancels that error. DD-RSH-CAM's share of exact exchange falls from 100% at short range to 7% at long range, which is the inverse of the crystal's electronic permittivity, and is half way between at 0.4 Å. Where a band edge is made of d levels whose shell isn't full, DD-RSH-CAM's gap can be far too wide: by 1 to 3 eV in the monoxides from MnO to NiO (Liu et al., 2020, J. Phys.: Condens. Matter 32, 015502). In our tests it is 0.7 eV too wide in TiO₂, whose shell is empty, and in LiCoO₂, whose cobalt has no moment, it is 6.5 eV where HSE06 gives 4.2. In our tests DD-RSH-CAM gives Cu₂O its measured gap, but makes those of CuCl, CuBr and CuI 0.5 to 0.8 eV too wide. Our DFT code then ran each of VASP's DD-RSH-CAM supercells again, with its own PAW files, starting from VASP's spins, and sought no other spin. The hybrid's energies and forces, the potentials for its size corrections and the perfect cell's levels are all our DFT code's. VASP's runs give only the shapes and heights of the defect's orbitals, which decide whether a state counts, and the atoms' shares of the spin.", "As the Fermi level rises through the gap, the defect's charge goes from +1 to 0. (+1/0) lies 0.46 eV above the valence-band top and 0.48 eV below the conduction-band bottom. No negative state was found to be stable in the gap (though the crossing (0/−1) lies only 0.10 eV inside the conduction band).", "Counting from the valence-band top, the study from r²SCAN's energies, in HSE06's gap of 0.8 eV, has (+1/0) at 0.68 eV; (0/−1) at 0.75 eV. That puts (+1/0) 0.16 eV and (0/−1) 0.09 eV below HSE06's conduction-band bottom.", "At a charge of +1, it has 1 Se at 1.51 Å. At a charge of 0, with one unpaired electron and 84% of the atoms' spin on one Ti, it has 1 Se at 1.51 Å."]}, "run_times": {"this_property": ["Our DFT code, r²SCAN DFPT permittivity and Born charges with their ground state (12 atoms, 160 k-points, 270-point k-mesh for the density and further k-points of its own for the field's response): 9 s on one H100 GPU.", "Our DFT code, RPA@r²SCAN dielectric matrix at one q-point with its ground state (12 atoms, 4 k-points, 978 empty bands, 150 eV screening cutoff): 19 s on 16 vCPUs (AMD EPYC).", "Our DFT code, DD-RSH-CAM single point, 2 runs (12 atoms, 80 k-points): 3.5 to 3.9 min each on 16 vCPUs (AMD EPYC).", "Our DFT code, DD-RSH-CAM's screened stand-in single point with band energies (12 atoms, 80 k-points, bands at 4 k-points): 4.4 min on 16 vCPUs (AMD EPYC).", "Our DFT code, r²SCAN single point (12 atoms, 36 k-points): 9 s on 4 vCPUs (Intel Xeon).", "Our DFT code, HSE06 single point with band energies (12 atoms, 80 k-points, bands at 4 k-points): 4.3 min on 16 vCPUs (AMD EPYC).", "Our DFT code, HSE06 single point (12 atoms, 80 k-points): 3.1 min on 16 vCPUs (AMD EPYC).", "Our DFT code, r²SCAN single point with band energies (12 atoms, 135 k-points, bands at 4 k-points): 23 s on 4 vCPUs (Intel Xeon).", "Our DFT code, r²SCAN DFPT permittivity and Born charges with their ground state (12 atoms, 36 k-points): 3.6 min on 16 vCPUs (AMD EPYC).", "Our DFT code, r²SCAN DFPT Γ-point phonons with their ground state (12 atoms, 36 k-points): 16 min on 16 vCPUs (AMD EPYC).", "pydefect, finite-size charge corrections, 16 runs: 2 to 4 s each on 4 vCPUs (AMD EPYC), summing to 42 s.", "Our DFT code, DD-RSH-CAM single point of the perfect supercell for the step to the valence-band top (48 atoms, 1 k-point): 42 s on 16 vCPUs (Intel Xeon).", "Our DFT code, DD-RSH-CAM single point with band edges for the step to the valence-band top (12 atoms, 84 k-points): 66 s on 16 vCPUs (Intel Xeon).", "Our DFT code, DD-RSH-CAM single point of a supercell, 4 runs (1 k-point): from 2.0 min (49 atoms) to 9.3 min (49 atoms, spin-polarised) on 4 vCPUs (Intel Xeon), summing to 21 min.", "Its runs, timed or not, include those on the perfect crystal, and the semilocal search for the defect's structures."]}}